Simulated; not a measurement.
{"formula": "ZrTi2O", "space_group": "Cmmm", "property": "optical response and colour of a metal", "method": {"name": "r²SCAN", "program": "dft", "known_error": "In our tests on 21 metals, its reflectance near 633 nm missed the measured one by 4 percentage points in the median, but by 19 to 28 in copper, TiN and AuAl₂, and in an earlier test by 38 in VN."}, "notes": ["The spectrum is that of independent particles, without local fields or spin–orbit coupling. The free electrons' damping isn't calculated, but taken as 0.1 eV. The transitions between bands are smeared by 0.1 eV, and their lifetimes, which would smooth peaks and dips, are left out.", "A reflectance is a flat surface's at normal incidence, and the colour is that of its mirror reflection in daylight. They and ε are means over polarisations. The film is free-standing and has that mean ε, and the sunlight is AM1.5G. The sphere is far smaller than the wavelength, and a value for a range is a mean over photon energy.", "The lowest plasmon is taken as the first energy at which ε₁ rises through zero with an ε₂ under 2, or under 5 if that zero is sharp. The strongest peak of energy loss can lie far higher. Over 8 eV ε₁ often grazes zero, so the plasmon can be many eV wide, and another zero could have counted. Its energy hasn't been tested against measurement."], "caution": "The crystal's structure or ground state is in some doubt; see the notes after the results.", "structure": {"cell": {"a": 4.664, "b": 8.401, "c": 3.022}, "sites": [["Zr", "2a", 0, 0, 0], ["Ti", "4j", 0, 0.3293, 0.5], ["O", "2b", 0.5, 0, 0]], "relaxed_in": "r²SCAN", "starting_structure": "a calculated one from the Materials Project"}, "values": {"unscreened_plasma_energy_of_free_electrons_eV": 3.64, "least_unscreened_plasma_energy_over_polarisations_eV": 3.29, "polarisation_of_plasmon_and_onset": "along a", "lowest_plasmon_eV": 8.37, "interband_onset_eV": null, "reflectance_percent": {"450 nm": 54, "550 nm": 56, "633 nm": 58, "650 nm": 58}, "permittivity_at_633_nm": {"ε1": -0.33, "ε2": 26}, "interband_ε2": {"0.5 eV": 35, "0.75 eV": 29, "1 eV": 27, "1.25 eV": 29, "1.5 eV": 29, "2 eV": 25, "3 eV": 15, "5 eV": 7.1}, "plasmonic_quality_−ε1/ε2_at_633_nm": 0.01, "colour_CIELAB": {"L*": 80, "a*": 0, "b*": 2, "C*": 3}, "sunlight_absorbed_by_an_opaque_piece_percent": 43, "daylight_through_a_10_nm_film_percent": 19, "width_of_hyperbolic_range_eV": 0.0, "absorption_of_a_small_sphere_in_water_um2_per_um3": {"400 to 700 nm": 14, "700 to 1350 nm": 4.2}, "mean_interband_ε2_from_800_to_2500_nm": 29}, "ground_state": {"method": "r²SCAN", "program": "dft", "energy_above_hull_meV_per_atom": 0, "magnetic_order": "none"}, "notes_on_the_results": {"notes": ["The free electrons' plasma energy is 3.64 eV (4.0 along a, 3.6 along b and 3.3 along c). The plasmon is given for light polarised along a, where the crystal conducts best. That polarisation's ε₁ first rises through zero at 0.63 eV, but with an ε₂ of 39 that is too damped to count as a plasmon. The lowest zero that is sharp, or has little loss, is the plasmon at 8.37 eV.", "For light polarised along a, the ε₂ of the transitions between bands is already over 1 at 0.3 eV, the lowest energy that is looked at, so no onset is given. A clear window, in which it stays under 1 just above the plasmon, is looked for only where the plasmon lies under 5 eV.", "At 633 nm, by axis, ε is −3.8 + 26i along a, −2.0 + 26i along b and 4.8 + 25i along c. Depending on the polarisation, it reflects 60% along a, 59% along b and 55% along c, a contrast of 6 points by the unrounded values.", "The absorption of a small sphere of it in water has no strong, clear peak between 0.5 and 5 eV, but rises to 72 μm² per μm³ by 5 eV. The sphere's plasmon needs ε₁ near −3.5 and a small ε₂.", "From 1.79 eV to 2.33 eV, ε₁ is negative for one polarisation and positive for another, and that is the widest of several such stretches. But to count as hyperbolic it has to be larger in size than ε₂ in both, and no such range is 0.05 eV wide. Within that stretch it comes nearest at 2.16 eV, where ε is −2.1 + 22i along a, −4.1 + 21i along b and 4.9 + 25i along c.", "The remaining notes are on the crystal's structure and ground state.", "Learned potentials relaxed some other structures of this formula and put them higher, and DFT didn't calculate them, so one may still be lower."]}, "run_times": {"this_property": ["r²SCAN single point with independent-particle optics (4 atoms, 1,056 k-points, 34 empty bands): 5.9 min on 4 vCPUs (AMD EPYC)."]}}